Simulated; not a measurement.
{"formula": "Fe3Al2Si4", "space_group": "Cmcm", "property": "orbital make-up of the electronic states", "method": {"name": "r²SCAN, with Löwdin's projections of the states", "program": "our DFT code", "known_error": "In our tests on 61 crystals, our DFT code and VASP agreed within 0.05 eV on a centre and 1 point on a share nine times in ten, but another choice of orbitals often changes a share by 10 to 60% of itself, and typically moves a centre by 0.1 eV, or by 0.3 for an early metal's d and 0.7 for a metal's p."}, "notes": ["Our DFT code projects the states on free atoms' orbitals, made orthogonal by Löwdin's method, and our own script averages over energy, so counts and shares are approximate.", "A shell's centre is the mean energy of the middle 80% of its filled states, over all its element's atoms, and its marks are the means around their 10% and 90% points. Its count includes its share of the bonds, so a formally empty shell has one too.", "Energies are from the Fermi level, and states are counted down to −12 eV, or −17 for Al 3p and Si 3p. A shell may have gaps between its marks, so its centre is a mean and needn't be a level. Weight in a distant band can pull a mark far out, and the centre too.", "Densities of states are of both spins, and are converged to about 5%, except beside narrow peaks and in dips. Those at the Fermi level are averaged over about 0.1 eV, so beside a steep edge they take in its tail.", "The rest of the states lies in shells that aren't named, such as most elements' outer s, or in no orbital, as between the atoms. Most metals' empty p shells aren't projected on, so their neighbours' counts and shares take in part of that weight.", "The remaining notes are on the crystal's structure and ground state.", "r²SCAN puts the magnetic metals Cr, Fe and Co too low in energy beside many of their compounds, so one that has been made can seem unstable, most of all where that element is among its competing phases."], "values": {"filled_shells": {"Fe 3d": {"electrons_per_atom": 7.2, "centre_eV": -2.24, "lower_mark_eV": -4.8, "upper_mark_eV": -1.0}, "Al 3p": {"electrons_per_atom": 2.1, "centre_eV": -5.17, "lower_mark_eV": -10.9, "upper_mark_eV": -1.6}, "Si 3p": {"electrons_per_atom": 2.8, "centre_eV": -5.03, "lower_mark_eV": -9.8, "upper_mark_eV": -1.8}}, "states_at_the_fermi_level_per_eV_per_atom": 0.17, "mean_states_per_eV_per_atom_in_ranges_from_the_fermi_level": {"−1.5 to 0 eV": 0.61, "−0.3 to 0 eV": 0.18, "0 to 0.3 eV": 0.27, "0 to 1.5 eV": 0.39}, "shares_at_the_fermi_level_percent": {"Fe 3d": 67, "Si 3p": 16, "Al 3p": 7, "the rest": 10}, "states_at_the_fermi_level_per_eV_per_atom_of_its_element": {"Fe 3d": 0.34, "Al 3p": 0.049, "Si 3p": 0.061}}, "structure": {"cell": {"a": 3.626, "b": 12.121, "c": 9.977}, "sites": [["Fe", "4c", 0, 0.1471, 0.25], ["Fe", "8f", 0, 0.35, 0.1258], ["Al", "8f", 0, 0.4425, 0.6097], ["Si", "4c", 0, 0.7585, 0.25], ["Si", "4c", 0, 0.9539, 0.25], ["Si", "8f", 0, 0.1809, 0.0134]], "relaxed_in": "r²SCAN", "starting_structure": "a measured one from the Crystallography Open Database"}, "ground_state": {"method": "r²SCAN", "program": "our DFT code", "energy_above_hull_meV_per_atom": 26, "magnetic_order": "none"}, "notes_on_the_results": {"notes": ["Within 1.5 eV of the Fermi level the density of states, per eV and atom and averaged over about 0.1 eV, is highest (1.40) at −1.30 eV. It stays above half of that from −2.83 to −0.98 eV. Within 1.5 eV of the Fermi level it is lowest (0.17) at the Fermi level."]}, "run_times": {"this_property": ["Our DFT code, r²SCAN single point with density of states (18 atoms, 400 k-points, 2,527-point k-mesh for the density of states): 30 s on 16 vCPUs (AMD EPYC)."]}}